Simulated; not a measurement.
{"film": "amorphous InGaZnO₄ of low density (4.75 g/cm³)", "defect": "an added O₂ molecule", "series": "O₂ molecules in amorphous InGaZnO₄ of low density (4.75 g/cm³), from site to site", "method": "Plane-wave PAW DFT in our DFT code, at the one k-point (¼, ¼, ¼) and at the film's own fixed lattice. r²SCAN found the structures, with the middle of a smooth cutoff at 330 eV in the searches and then at 540 eV. HSE06, DD-PBE0 and HISS are single points at those structures, at 510 eV. DD-PBE0 has 1/ε∞ = 0.337 of exact exchange, by the film's calculated ε∞, and HISS is a double range-separated hybrid. An even number of electrons was relaxed without spin, and then tested for a lower magnetic state in r²SCAN, but not in the hybrids. \"HSE06, relaxed\" is no single point, but has each structure converged again in HSE06. At each charge DFT relaxed starting structures about the site. Where a first round of those gave a form of the wanted sort, with an even number of electrons, a learned potential proposed more. The lowest form of that sort was taken, which needn't be the lowest in the cell. Where hops were searched, it then settled, step by step, into any lower minimum that it reaches with its charge kept, either over less than 0.2 eV or, if that minimum is no hop away, by a way no higher than its lowest hop. The film wasn't annealed about it. The two added O stay bonded: as a molecule at 0, a superoxide at −1 and a peroxide at −2. Unlike other even forms, the molecule was relaxed with spin, as a triplet, and has to keep at least 1.4 of its spin of 2 on its own atoms. Two separate added O may lie lower, and so may the charge −4, as two oxide ions. The first starts lay within about 3.5 Å of the chosen O, and were followed wherever they relaxed to. No dispersion correction was added, which would lower a molecule's energy in the film. Its turning and rattling are treated as harmonic vibrations, which is crude in a wide void. A formation energy has the Fermi level at the same method's conduction edge, counts O from ½O₂ at rest, and has Kumagai and Oba's correction for a charge's images. A level (q/q′) is the Fermi level at which those charges' lowest forms tie. Unless they say otherwise, levels are counted from the same method's conduction edge in the perfect cell, with its atoms at rest, so a positive one is in the band. The valence edge is that cell's highest filled level, and a level under it means that the holes would rather be in the band. Two charges' forms may lie at different places, and what is calculated from both then includes the energy of that move. The edges are from a 2×2×2 mesh through Γ. Electrons that spread over more than a quarter of the atoms are the band's, and give no value. Atoms' charges and spins, lengths and harmonic wavenumbers are r²SCAN's, the last with all but the defect's own atoms held. A free energy adds the ideal gases, those atoms' modes and an O₂'s spin states, less the chosen O's three modes for each O of the film that those atoms include or replace, and no other change in the film's vibrations or edges. To see whether the glass itself had relaxed, each of r²SCAN's forms was undone and relaxed, which can miss a gain. A form one hop away wasn't, and may include one. It's the end of a hop that was recorded, and others may end lower. In, Ga and Zn count as bonded to O, F or N within 2.65, 2.35 and 2.5 Å, and to Cl within 0.35 more. Two anions are bonded within 2.1 Å, or 2.3 with Cl. A metal's count of O leaves out an added O₂. Its bond to O is broken or made if it passes that length by 0.15 Å on both sides. Coordinates are in Å from the middle of the defect's anions, or from the O that has most of a lone hole, as are a form's distances to the chosen site and to other forms. The film's change leaves out any atom that is added or taken out, with its bonds.", "film's_making": "The film is modelled by 8 cubic, periodic and stoichiometric cells of 168 atoms, with no surface and no hydrogen of their own. A learned potential cooled each from a melt, at 10 K/ps from 1,900 to 700 K, in a swollen box that it then released, which left it less dense, with wider voids. r²SCAN relaxed the cells to zero pressure, though a cube keeps a shear stress of about 1 GPa, and aged them: it put a vacancy (neutral, and +2) or a proton at each O, or a hydride beside each metal atom, relaxed, undid that and relaxed again, and kept any form that was over 0.04 eV lower with no O–O or metal–metal bond. A wider search can still find lower ones. A sputtered or ALD film isn't made so, and its structure may differ.", "known_errors": "At 30 sites of ten such defects in three compositions, r²SCAN's search was repeated with up to twice the starts and other random shakes. Of their 55 forms, 51 kept their energy within 0.05 eV. The other four differed by 0.3 to 0.5 eV (20 to 35% of r²SCAN's mean gap), two each way, so a search can miss a lower form. In cells four times as large, relaxed again in r²SCAN at the lower cutoff and with no new search, 55 formation energies moved by 0.13 eV, and 39 levels by 0.12 (root mean squares; both about 9% of that gap). Those of charged added O, of two holes and of two trapped electrons moved by up to 0.5. At the same structures, 16 r²SCAN levels differed in VASP by 0.04 eV, and 47 formation energies by 0.08 (root mean squares; 3 and 6% of that gap). From each method's conduction edge, 27 two-electron levels of added O, and of N, F or Cl in an O's place, lay on average 0.60 eV higher in r²SCAN than in the RPA with G₀W₀'s edge, and 0.42 higher in HSE06 (20 and 14% of G₀W₀'s gap). DD-PBE0's and HISS's differed from the RPA's by 2 and 4% of it (root mean squares).", "lab_check": "No energy or level of this defect in an amorphous film was compared with a measurement, so those and their trends with composition are unchecked. We found no sound measured energy of a peroxide of In, Ga or Zn. In crystals, the enthalpies of making Li₂O₂, SrO₂ and BaO₂ from their metals' oxides and O₂ were compared with measured ones, at 298 K and with r²SCAN's harmonic modes. HSE06's were too high by 0.29 eV for each added O (a root mean square; 49% of their size), which misses our bar of 0.2 eV, DD-PBE0's by 49%, HISS's by 41% and r²SCAN's by 27%. HSE06's changes between metals were off by 17% of the measured changes, within our bar of 50%. HSE06's gap of amorphous InGaZnO₄ is 21% under measured ones, and DD-PBE0's and HISS's are 8 to 9% over.", "cell": {"atoms": "In24 Ga24 Zn24 O96", "side_Å": 13.77, "film's_density_g/cm³": 4.75}, "site": "cell 5, site 95, an O that was chosen beside its cell's widest void", "cell's_gap_eV": {"r²SCAN": 1.6, "HSE06": 2.72, "DD-PBE0": 4.27, "HISS": 3.61, "HSE06, relaxed": 2.77}, "calculated_static_permittivity_in_the_correction": 8.0, "charges": [{"charge": "0", "starting_structures": "28", "it_is": "a triplet O₂ molecule", "bonds": ["O–O at 1.205 Å"], "its_anions": [{"atom": "O", "its_metals_(and_how_many_O_each_has)": "none", "Bader_charge_e": -0.05, "spin": 0.93}, {"atom": "O", "its_metals_(and_how_many_O_each_has)": "none", "Bader_charge_e": 0.03, "spin": 1.02}], "from_the_chosen_site_Å": 4.17, "film's_change": {"furthest_move": "In by 0.02 Å"}, "atoms_within_3.5_Å_xyz": "O 0.00 0.49 0.36; O 0.00 -0.49 -0.36; In 1.50 2.83 -0.16; O -2.86 1.20 -0.95; O 1.81 2.02 -2.05; O -0.67 0.77 -3.26", "its_own_atoms'_wavenumbers_cm⁻¹": [1608, 119, 81, 58, 40, 30], "formation_energy_eV": {"r²SCAN": -0.16, "HSE06": -0.01, "DD-PBE0": 0.0, "HISS": -0.02}, "to_add_for_a_free_energy_eV": {"against": "0.2 bar of O₂", "100 °C": 0.48, "250 °C": 0.65}}, {"charge": "−1", "starting_structures": "14, of which 2 shared their charge with a band, or had another spin on the molecule", "it_is": "a superoxide ion", "bonds": ["O–O at 1.329 Å"], "its_anions": [{"atom": "O", "its_metals_(and_how_many_O_each_has)": "In at 2.37 Å (5 O)", "Bader_charge_e": -0.39, "spin": 0.46}, {"atom": "O", "its_metals_(and_how_many_O_each_has)": "Zn at 1.98 Å (3 O)", "Bader_charge_e": -0.35, "spin": 0.49}], "from_the_chosen_site_Å": 3.2, "film's_change": {"furthest_move": "Zn by 0.51 Å", "move_over_0.5_Å": "1 Zn"}, "atoms_within_3.5_Å_xyz": "O -0.41 0.45 0.26; O 0.41 -0.45 -0.26; Zn -0.71 -1.62 -1.40; In -2.65 -0.21 0.69; O -2.07 -2.06 -0.14; In -1.29 1.76 -2.06; O -1.40 -0.22 -2.78; O -1.86 -0.44 2.61; O -1.61 2.81 -0.24; O 0.66 2.28 -2.50", "its_own_atoms'_wavenumbers_cm⁻¹": [1177, 423, 293, 174, 152, 132], "highest_filled_Kohn–Sham_level,_where_it's_over_the_valence_edge_and_lies_at_the_defect,_from_the_conduction_edge_eV": {"r²SCAN": -0.23, "HSE06": -1.45, "DD-PBE0": -3.05, "HISS": -2.45, "HSE06, relaxed": -1.34}, "formation_energy_eV": {"r²SCAN": -0.37, "HSE06": -0.37, "DD-PBE0": -0.99, "HISS": -0.82, "HSE06, relaxed": -0.41}, "of_which_the_images'_correction_in_r²SCAN_eV": 0.16, "to_add_for_a_free_energy_eV": {"against": "0.2 bar of O₂", "100 °C": 0.68}}, {"charge": "−2", "starting_structures": "40, of which 4 shared their charge with a band, or had no bond to hold it", "it_is": "a peroxide ion", "bonds": ["O–O at 1.529 Å"], "its_anions": [{"atom": "O", "its_metals_(and_how_many_O_each_has)": "Zn at 1.97 Å (3 O), In at 2.33 Å (4 O)", "Bader_charge_e": -0.7}, {"atom": "O", "its_metals_(and_how_many_O_each_has)": "Zn at 1.97 Å (3 O), In at 2.24 Å (4 O)", "Bader_charge_e": -0.69}], "from_the_chosen_site_Å": 5.75, "film's_change": {"furthest_move": "Zn by 1.21 Å", "move_over_0.5_Å": "2 Zn, 5 O, 2 In and 1 Ga", "bonds_broken": "2 In–O, 2 Ga–O and 2 Zn–O", "bonds_made": "1 In–O"}, "atoms_within_3.5_Å_xyz": "O 0.44 0.52 0.35; O -0.44 -0.52 -0.35; In -0.74 -0.85 1.84; Zn 0.73 -2.04 -0.83; Zn 1.28 1.84 -0.83; O 0.93 -2.47 1.11; O 1.99 0.88 -2.36; O 0.70 -0.32 3.20; Zn 2.09 -1.32 2.30", "its_own_atoms'_wavenumbers_cm⁻¹": [824, 398, 392, 298, 193, 121], "highest_filled_Kohn–Sham_level,_where_it's_over_the_valence_edge_and_lies_at_the_defect,_from_the_conduction_edge_eV": {"r²SCAN": -0.23, "HSE06": -1.4, "DD-PBE0": -2.99, "HISS": -2.36, "HSE06, relaxed": -1.32}, "formation_energy_eV": {"r²SCAN": -0.17, "HSE06": -0.4, "DD-PBE0": -1.45, "HISS": -1.02, "HSE06, relaxed": -0.48}, "of_which_the_images'_correction_in_r²SCAN_eV": 0.55, "to_add_for_a_free_energy_eV": {"against": "0.2 bar of O₂"}}], "between_the_charges'_forms_in_r²SCAN_Å": {"0 and −1": 2.2, "0 and −2": 3.7, "−1 and −2": 4.6}, "levels_from_the_conduction_edge_eV": {"(0/−2)": {"r²SCAN": -0.01, "HSE06": -0.2, "DD-PBE0": -0.72, "HISS": -0.5}, "(0/−1)": {"r²SCAN": -0.21, "HSE06": -0.36, "DD-PBE0": -0.99, "HISS": -0.8}, "(−1/−2)": {"r²SCAN": 0.2, "HSE06": -0.03, "DD-PBE0": -0.46, "HISS": -0.2, "HSE06, relaxed": -0.07}}, "correlation_energy_U,_the_second_electron's_level_less_the_first's_eV": {"r²SCAN": 0.41, "HSE06": 0.33, "DD-PBE0": 0.53, "HISS": 0.6}, "stablest_of_these_charges_at_the_conduction_edge,_before_any_hop": {"r²SCAN": "−1", "HSE06": "−2", "DD-PBE0": "−2", "HISS": "−2"}, "those_methods_agree_on_it": false, "notes": ["At charge 0, relaxing in HSE06 led to another structure, with a move of 2.2 Å, so that has no value.", "At charge −1, in r²SCAN, the highest filled level lies over the conduction edge or within 0.3 eV of it, so in a larger cell the band may take its electrons.", "At charge −2, in r²SCAN, the highest filled level lies over the conduction edge or within 0.3 eV of it, so in a larger cell the band may take its electrons.", "At charge −2, the film doesn't go back once the defect is undone, but in r²SCAN stays 0.14 eV over where it began."], "note_on_the_runs": "A run of rough relaxations has up to four, with the time of all and the steps of the longest.", "run_times": ["rough r²SCAN relaxations of a search, in our DFT code, 8 runs (168 to 170 atoms): 52 to 4,132 s each on 8 vCPUs (AMD EPYC, Intel Xeon).", "rough r²SCAN relaxations of a search, in our DFT code, 29 runs (168 to 170 atoms): 88 to 4,231 s each on 4 vCPUs (AMD EPYC, Intel Xeon).", "relaxations with a learned potential, and not DFT, 2 runs (170 atoms): 6 to 8 s each on one shared H100.", "r²SCAN relaxation and single point, in our DFT code (170 atoms): 991 s on 16 vCPUs (Intel Xeon).", "single points in HSE06, DD-PBE0, HISS, with the search for lower states, in our DFT code, 3 runs (170 atoms): 72 to 196 s each on one H100.", "HSE06 relaxation and single point, in our DFT code, 3 runs (170 atoms): 29 to 120 s each on one H100.", "r²SCAN force constants by finite differences, in our DFT code, 4 runs (168 to 170 atoms): 817 to 5,298 s each on 8 vCPUs (Intel Xeon).", "r²SCAN relaxation and single point, in our DFT code, 4 runs (168 to 170 atoms): 319 to 1,766 s each on 8 vCPUs (AMD EPYC, Intel Xeon).", "the molecule O₂ in each method, in our DFT code (2 atoms): 75 s on one H200.", "single points in HSE06, DD-PBE0, HISS, with the search for lower states, in our DFT code (168 atoms): 49 s on one H200.", "HSE06 relaxation and single point, in our DFT code (168 atoms): 31 s on one H200.", "single points in r²SCAN, HSE06, DD-PBE0, HISS, with the search for lower states, in our DFT code (168 atoms): 198 s on one H200.", "single points in HSE06, with the search for lower states, in our DFT code (168 atoms): 40 s on one H200."]}